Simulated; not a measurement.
{"formula": "SrMgBiI", "space_group": "R-3m", "property": "effective masses", "method": {"name": "r²SCAN+rVV10 without spin–orbit coupling or phonons, as the bare bands' conductivity masses, averaged over each edge's carriers at 300 K", "program": "The DFT code and BoltzTraP2 26.3.1", "known_error": "Without spin–orbit coupling, masses in compounds of Tl, Pb, Bi, Po or At can be far off, and in our tests on two lead chalcogenides were about four times the measured ones or more."}, "notes": ["A carrier's mass is the harmonic mean over directions.", "The distance to the next band is the least at one k-point, among the states within 0.1 eV of the edge.", "Spin–orbit coupling on its heavy atoms can change the masses markedly.", "Spin–orbit coupling splits a degenerate valence top, and can make the holes' density-of-states mass lighter.", "Values are capped at 50 mₑ. A heavier mass is only rough, and the interpolation's noise can make it far too light.", "Coordinates of k are in the reciprocal axes of the conventional cell.", "The remaining notes are on the crystal's structure and ground state.", "Without spin–orbit coupling, the gap in r²SCAN+rVV10 of a compound of Pb, Bi or Po can be far wider than the real one, as it is in PbTe and Bi₂Te₃.", "With spin–orbit coupling a gap in r²SCAN+rVV10 is usually too narrow, so it needn't be nearer the real one than the gap without."], "values": {"electron_mass_mₑ": 0.37, "electron_masses_by_direction_mₑ": {"in the ab plane": 0.26, "along c": 2.2}, "electron_density_of_states_mass_mₑ": 1.3, "effective_density_of_conduction_states_at_300_K_per_cm3": 3.7e+19, "conduction_bottom_at": "zone-boundary point k = (0, 0.5, 1)", "distance_to_the_next_conduction_band_eV": 0.4, "hole_mass_mₑ": 0.91, "hole_masses_by_direction_mₑ": {"in the ab plane": 0.61, "along c": "over 50"}, "hole_density_of_states_mass_mₑ": 2.0, "effective_density_of_valence_states_at_300_K_per_cm3": 7.3e+19, "valence_top_at": "Γ", "distance_to_the_next_valence_band_eV": 0.0}, "structure": {"cell": {"a": 4.785, "c": 44.535}, "sites": [["Sr", "6c", 0, 0, 0.0897], ["Mg", "6c", 0, 0, 0.311], ["Bi", "6c", 0, 0, 0.3774], ["I", "6c", 0, 0, 0.2039]], "relaxed_in": "r²SCAN+rVV10", "starting_structure": "a calculated one from the Alexandria database"}, "ground_state": {"method": "r²SCAN+rVV10", "program": "dft", "energy_above_hull_meV_per_atom": 9, "magnetic_order": "none"}, "notes_on_the_results": {"notes": ["Holes, whose edge lies at Γ: 0.61 mₑ in the ab plane and 63 along c, with a harmonic mean of 0.91. Their density-of-states mass, with all bands and valleys, is 2.05 mₑ. Two bands meet at the edge, to within 5 meV."]}, "run_times": {"this_property": ["r²SCAN+rVV10 single point with band energies (8 atoms, 49 k-points, bands at 24 k-points): 14 s on 4 vCPUs (Intel Xeon).", "r²SCAN+rVV10 single point with band energies, 5 runs (8 atoms, 49 k-points): from 8 s (bands at 126 k-points) to 29 s (bands at 320 k-points) on 16 vCPUs, summing to 91 s.", "BoltzTraP2, band interpolation and Boltzmann transport (8 atoms, 7 bands, 618 irreducible k-points): 12 s on 4 vCPUs (AMD EPYC).", "Together these used 26 vCPU-minutes."]}}